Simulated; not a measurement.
{"formula": "Hg5CrO6", "space_group": "C2/c", "property": "orbital make-up of the electronic states", "method": {"name": "r²SCAN+U (U = 1 eV on Cr), with Löwdin's projections of the states", "program": "our DFT code", "known_error": "In our tests on eleven compounds of Cr to Ni, VASP's U, which acts on other orbitals than our DFT code's, gave the d states 1 to 9 points more of the valence edge, in one made the lowest empty state another band's, and moved the d states' centre up by up to 0.4 eV and the anion's p down by up to 0.6 in the five where those were compared, while another choice of orbitals often changes a share by 10 to 60% of itself."}, "notes": ["Our DFT code projects the states on free atoms' orbitals, made orthogonal by Löwdin's method, and our own script averages over energy, so counts and shares are approximate.", "A shell's centre is the mean energy of the middle 80% of its filled states, over all its element's atoms, and its marks are the means around their 10% and 90% points. Its count includes its share of the bonds, so a formally empty shell has one too.", "What a shell has below the lowest energy that is counted, as in the 2s bands of N, O and F, is left out, so its count can be short.", "Energies are from the valence-band top, and states are counted down to −12 eV, or −17 for Hg 5d. A shell may have gaps between its marks, so its centre is a mean and needn't be a level. Weight in a distant band can pull a mark far out, and the centre too.", "The U lowers the filled states of the shell that it acts on and raises the empty ones, so these figures depend on its size.", "The shares of the highest filled and the lowest empty state are means over any states that are degenerate with them. Those within 0.3 eV can differ, since a flatter band nearby can outweigh that state.", "These states are calculated without spin–orbit coupling, which would split Hg 5d.", "The remaining notes are on the crystal's structure and ground state.", "In our tests on oxides, the gap in r²SCAN with a U missed measured ones by 0.5 eV on average, and was about as often too wide as too narrow."], "caution": "Some of these results are doubtful; see the notes after them.", "values": {"filled_shells": {"Hg 5d": {"electrons_per_atom": 9.9, "centre_eV": -5.35, "lower_mark_eV": -6.6, "upper_mark_eV": -3.8}, "Cr 3d": {"electrons_per_atom": 3.9, "centre_eV": -3.94, "lower_mark_eV": -5.3, "upper_mark_eV": -2.4}, "O 2p": {"electrons_per_atom": 4.9, "centre_eV": -2.6, "lower_mark_eV": -5.7, "upper_mark_eV": -0.8}}, "shares_within_0.3_eV_of_the_valence_band_top_percent": {"O 2p": 51, "Hg 5d": 6, "Cr 3d": 2, "the rest": 41}, "shares_within_0.3_eV_of_the_conduction_band_bottom_percent": {"O 2p": 14, "Cr 3d": 8, "Hg 5d": 7, "the rest": 70}, "shares_of_the_highest_filled_state_percent": {"O 2p": 56, "Hg 5d": 7, "Cr 3d": 1, "the rest": 36}, "shares_of_the_lowest_empty_state_percent": {"O 2p": 12, "Hg 5d": 8, "Cr 3d": 7, "the rest": 73}}, "structure": {"cell": {"a": 11.245, "b": 11.748, "c": 6.677, "beta": 98.05}, "sites": [["Hg", "4a", 0, 0, 0], ["Hg", "8f", 0.1615, 0.226, 0.2909], ["Hg", "8f", 0.226, 0.4245, 0.1955], ["Cr", "4e", 0, 0.6824, 0.25], ["O", "8f", 0.0049, 0.2353, 0.5508], ["O", "8f", 0.1216, 0.3977, 0.791], ["O", "8f", 0.1428, 0.0506, 0.365]], "relaxed_in": "r²SCAN+U (U = 1 eV on Cr)", "starting_structure": "a measured one from the Crystallography Open Database"}, "ground_state": {"method": "r²SCAN+U", "program": "our DFT code", "energy_above_hull_meV_per_atom": 0, "magnetic_order": "none"}, "notes_on_the_results": {"notes": ["The rest of the states lies in shells that aren't named, such as most elements' outer s, or in no orbital, as between the atoms. At the valence-band top and conduction-band bottom it is so large that the named shells are a poor description. Most metals' empty p shells aren't projected on, so their neighbours' counts and shares take in part of that weight."]}, "run_times": {"this_property": ["Our DFT code, r²SCAN+U single point with density of states (24 atoms, 36 k-points, 441-point k-mesh for the density of states): 44 s on 16 vCPUs (AMD EPYC)."]}}